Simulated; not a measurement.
{"formula": "CoNiRh2", "space_group": "P4/mmm", "property": "optical response and colour of a metal", "method": {"name": "r²SCAN", "program": "dft", "known_error": "In our tests on 21 metals, its reflectance near 633 nm missed the measured one by 4 percentage points in the median, but by 19 to 28 in copper, TiN and AuAl₂, and in an earlier test by 38 in VN."}, "notes": ["The spectrum is that of independent particles, without local fields or spin–orbit coupling. The free electrons' damping isn't calculated, but taken as 0.1 eV. The transitions between bands are smeared by 0.1 eV, and their lifetimes, which would smooth peaks and dips, are left out.", "A reflectance is a flat surface's at normal incidence, and the colour is that of its mirror reflection in daylight. They and ε are means over polarisations. The film is free-standing and has that mean ε, and the sunlight is AM1.5G. The sphere is far smaller than the wavelength, and a value for a range is a mean over photon energy.", "These are the figures of the magnetic order that is given, and can change much with that order. The plasma energy and colour can be far off if the moments are false.", "The lowest plasmon is taken as the first energy at which ε₁ rises through zero with an ε₂ under 2, or under 5 if that zero is sharp.", "The remaining notes are on the crystal's structure and ground state.", "r²SCAN puts the magnetic metals Cr, Fe and Co too low in energy beside many of their compounds, so one that has been made can seem unstable, most of all where that element is among its competing phases.", "r²SCAN can give a metal moments that are too large, or that the real one lacks, and can choose the wrong order."], "caution": "The crystal's structure or ground state is in some doubt; see the notes after the results.", "values": {"unscreened_plasma_energy_of_free_electrons_eV": 6.98, "polarisation_of_plasmon_and_onset": "none, as they are those of the mean ε", "lowest_plasmon_eV": null, "interband_onset_eV": null, "reflectance_percent": {"450 nm": 68, "550 nm": 70, "633 nm": 70, "650 nm": 70}, "permittivity_at_633_nm": {"ε1": -15, "ε2": 32}, "interband_ε2": {"0.5 eV": 55, "0.75 eV": 50, "1 eV": 44, "1.25 eV": 45, "1.5 eV": 39, "2 eV": 30, "3 eV": 15, "5 eV": 5.3}, "plasmonic_quality_−ε1/ε2_at_633_nm": 0.47, "colour_CIELAB": {"L*": 87, "a*": 0, "b*": 2, "C*": 2}, "sunlight_absorbed_by_an_opaque_piece_percent": 27, "daylight_through_a_10_nm_film_percent": 14, "width_of_hyperbolic_range_eV": 0.0, "absorption_of_a_small_sphere_in_water_um2_per_um3": {"400 to 700 nm": 10, "700 to 1350 nm": 3.1}, "mean_interband_ε2_from_800_to_2500_nm": 46}, "structure": {"cell": {"a": 3.79, "c": 3.507}, "sites": [["Co", "1a", 0, 0, 0], ["Ni", "1c", 0.5, 0.5, 0], ["Rh", "2e", 0, 0.5, 0.5]], "relaxed_in": "r²SCAN", "starting_structure": "a calculated one from the Alexandria database"}, "ground_state": {"method": "r²SCAN", "program": "dft", "energy_above_hull_meV_per_atom": 16, "magnetic_order": "ferromagnetic"}, "notes_on_the_results": {"notes": ["The mean ε₁ first rises through zero at 8.42 eV, but with an ε₂ of 2.1 that is too damped to count as a plasmon. With such a loss a zero counts only if its width is under a fifth of its energy, and this one's width is 3.36 eV. The mean ε has no plasmon up to 24 eV.", "The mean ε₂ of the transitions between bands is already over 1 at 0.3 eV, the lowest energy that is looked at, so no onset is given.", "At 633 nm, depending on the polarisation, it reflects 71% across c and 68% along c, a contrast of 2 points by the unrounded values.", "The absorption of a small sphere of it in water has no strong, clear peak between 0.5 and 5 eV, but rises to 99 μm² per μm³ by 5 eV. The sphere's plasmon needs ε₁ near −3.5 and a small ε₂.", "The remaining notes are on the crystal's structure and ground state.", "The ground state leaves out spin–orbit coupling, which is strong on Rh, and can change or remove the moments, and with them the order and any gap."]}, "run_times": {"this_property": ["r²SCAN single point with independent-particle optics (4 atoms, 4,312 k-points, 2,156-point k-mesh for the optics, 75 bands, k·p interpolation between the k-points, spin-polarised): 2.4 min on 4 vCPUs (Intel Xeon)."]}}